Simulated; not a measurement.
{"formula": "Sr6PdPt", "space_group": "Amm2", "property": "relaxed structure and formation energy", "method": {"name": "r²SCAN+rVV10", "program": "our DFT code", "known_error": "On layered crystals in our tests, it missed measured formation enthalpies by 0.08 eV per atom and volumes by 1.9% on average. Its competing phases and elements may have used any of our builds. Put on one zero, their energies agreed within 0.13 meV per atom in nine of ten, but about one magnetic run in fifty ended in another state."}, "notes": ["A learned potential took the relaxation's first steps, and DFT finished it. No distortion of lower symmetry was looked for, except any that an order of spins or orbitals brings, so the crystal may be unstable against one.", "The values with spin–orbit coupling rest on a further run, with no atom moved. All the others leave it out. In our tests on six compounds, our DFT code and VASP differed by 0.01 eV per atom on average in the coupling's effect on the formation energy.", "The hull is built from a list of measured and predicted phases of these elements, in the same method. Most of those were relaxed by a learned potential and then loosely by DFT, which in a few left the potential's cell as it was.", "In our tests the cohesive energies of 22 transition metals missed by 0.4 eV per atom on average, and a compound carries its elements' errors in proportion.", "The states at the Fermi level are averaged over about 0.1 eV.", "A label such as Sr1 counts that element's sites, in the structure's order.", "Our list of phases has no other structure of this formula, so none was compared."], "caution": "Some of these results are doubtful; see the notes after them.", "structure": {"cell": {"a": 10.134, "b": 4.281, "c": 14.021}, "sites": [["Sr", "2a", 0, 0, 0], ["Sr", "2b", 0.5, 0, 0.1706], ["Sr", "4c", 0.1827, 0, 0.7332], ["Sr", "4c", 0.3232, 0, 0.4334], ["Pd", "2a", 0, 0, 0.3416], ["Pt", "2b", 0.5, 0, 0.8247]], "relaxed_in": "r²SCAN+rVV10", "before_relaxation": {"source": "a calculated one from the Open Quantum Materials Database", "space_group": "Amm2", "cell": {"a": 10.144, "b": 4.314, "c": 13.933}, "sites": [["Sr", "2a", 0, 0, 0], ["Sr", "2b", 0.5, 0, 0.1635], ["Sr", "4c", 0.1845, 0, 0.7289], ["Sr", "4c", 0.3215, 0, 0.4296], ["Pd", "2a", 0, 0, 0.3391], ["Pt", "2b", 0.5, 0, 0.8205]]}}, "values": {"formation_energy_eV_per_atom": -0.417, "energy_above_hull_meV_per_atom": 19, "cohesive_energy_eV_per_atom": 3.2, "band_gap_eV": 0.0, "states_at_fermi_level_per_eV_per_atom": 0.44, "unenhanced_sommerfeld_coefficient_mJ_per_K2_per_mol_of_atoms": 1.04, "density_g_per_cm3": 4.52, "volume_Å3_per_atom": 38.02, "magnetic_order": "none", "formation_energy_with_spin_orbit_eV_per_atom": -0.401, "band_gap_with_spin_orbit_eV": 0.0, "states_at_fermi_level_with_spin_orbit_per_eV_per_atom": 0.44, "dimensions_of_bonding": 2, "is_polar": true, "nearest_neighbours_Å": {"Sr–Pt": 3.04, "Sr–Pd": 3.08}, "neighbours": {"Sr1": "2 Pd at 3.08 Å (88° apart) and 4 Sr at 4.02 Å", "Sr2": "2 Pt at 3.04 Å (89° apart) and 4 Sr at 3.96 Å", "Sr3": "2 Pd at 3.21 Å, 1 Pt at 3.46 Å and 5 Sr (1 at 3.70, 2 at 3.81 and 2 at 3.96 Å)", "Sr4": "2 Pt at 3.18 Å (85° apart), 1 Pd at 3.52 Å and 6 Sr at 3.58 to 4.10 Å", "Pd": "8 Sr (2 at 3.08, 4 at 3.21 and 2 at 3.52 Å)", "Pt": "8 Sr (2 at 3.04, 4 at 3.18 and 2 at 3.46 Å)"}, "lowest_mixture_of_other_formulas": [{"formula": "Sr7Pd3", "space_group": "Pnma", "share_of_atoms": 0.417, "formation_energy_eV_per_atom": -0.401, "structure_is_by_analogy": true}, {"formula": "Sr6Pt", "space_group": "Pnma", "share_of_atoms": 0.318, "formation_energy_eV_per_atom": -0.323, "structure_is_from": "Alexandria"}, {"formula": "Sr7Pt3", "space_group": "Pnma", "share_of_atoms": 0.265, "formation_energy_eV_per_atom": -0.628, "structure_is_from": "the Materials Project"}], "energy_above_that_mixture_meV_per_atom": 19}, "notes_on_the_results": {"notes": ["The strongest bonds, judged by their lengths, form layers, and the shortest contact between those is Sr–Sr at 4.32 Å.", "The formation energy is relative to fcc Sr (ferromagnetic in r²SCAN+rVV10, unlike the real metal; the moments lower that metal by about 8 meV per Sr atom), fcc Pd (ferromagnetic in r²SCAN+rVV10, unlike the real metal; the moments lower that metal by about 10 meV per Pd atom) and fcc Pt.", "The relaxed crystal is itself among the listed phases, one from OQMD.", "No moments survive from a start with parallel spins.", "The Sr–Sr contact of 4.32 Å isn't counted as a bond, but is at most 5% longer than the bonds in Sr metal, so the crystal's bonding may well be three-dimensional after all."]}, "run_times": {"relaxation_and_ground_state": ["The learned potential PET-MAD, first guess at the structure, which DFT may not use (8 atoms): 14 s on 4 vCPUs (AMD EPYC).", "Our DFT code, r²SCAN+rVV10 single point, 3 runs (8 atoms): from 14 s (120 k-points, light settings) to 1.9 min (48 k-points, spin-polarised) on 4 vCPUs (AMD EPYC), summing to 2.8 min.", "Our DFT code, r²SCAN+rVV10 relaxation, 2 runs (8 atoms): 21 s (144 k-points, 6 steps) and 28 s (288 k-points, 4 steps) on 16 vCPUs (AMD EPYC).", "Our DFT code, r²SCAN+rVV10 single point with band energies (8 atoms, 144 k-points, bands at 166 k-points): 16 s on 16 vCPUs (AMD EPYC).", "Our DFT code, r²SCAN+rVV10 single point with density of states (8 atoms, 81 k-points, 648-point k-mesh for the density of states): 10 s on 16 vCPUs (AMD EPYC).", "Our DFT code, r²SCAN+rVV10+SOC single point with density of states (8 atoms, 81 k-points, 648-point k-mesh for the density of states): 26 s on 16 vCPUs (AMD EPYC).", "Together these used 39 vCPU-minutes."]}}